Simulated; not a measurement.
{"material": "NbZn₃ on AlAs(001)", "family": "metallic compounds on III–V and II–VI semiconductors", "design": {"semiconductor": "AlAs", "face": "(001)", "contact": "NbZn3"}, "name": "NbZn₃ on AlAs(001)", "semiconductor": "AlAs", "semiconductor_face": "(001)", "contact": "NbZn3", "contact_structure": "relaxed from COD 2310977", "contact_space_group": "Pm-3m", "spin": "none, so any magnetic order is left out", "terminating_element": null, "segregated_element": null, "method": "Periodic cells of alternating semiconductor and contact, each with two interfaces and its own orientation of the contact, which takes the strain. The learned potential PET-MAD chose each cell's endings and arrangement. Our DFT code then relaxed all but the semiconductor's middle in r²SCAN (PAW, 480 eV). A barrier joins r²SCAN's Fermi level to the bulk's HSE06 band edges through the electrostatic potential in that middle, with spin–orbit coupling in the valence edge. It and the interface energy are means of the cell's two interfaces. The interface energy is against the bulk semiconductor and the strained contact, whose strain energy is the learned potential's, at the chemical potentials given, which are in the middle of any range that is left free, and against the pure element for any added atoms. That with no reservoir has each cell at the potentials that favour it least, of those that the two crystals allow. A relaxation has settled once its forces are under 0.12 eV/Å and the next step promises under 0.03 eV, or once they are under 0.35 eV/Å and two steps have gained under 0.03 eV.", "check_against_measurements": {"summary": "This method failed its comparison with measurements on such contacts. Against 47 published barriers of cleanly laid contacts on III–V crystals, nearly all pure metals and two on an antimony-covered face, it was 0.30 eV off (root mean square), and 0.19 eV too low on average. The difference between two contacts on one crystal was 0.22 eV off, which is worse than the 0.17 eV of predicting none, though the difference between two semiconductors under one metal did beat that. These compounds, the ordered alloys and interface energies are unchecked. So these values are this method's, and aren't known to be a real contact's.", "properties": {}}, "notes": ["arsenic's chemical potential is against its layers as r²SCAN relaxed them, which lie much further apart than in grey arsenic", "every interface is clean and at 0 K; the search lets the outer 3 to 4 Å of each crystal mix, which for a reactive metal can take up most or all of the contact, as that may be only 11 Å thick", "the search is short and can miss the lowest arrangement, and the barriers have no image lowering or band bending", "the k-mesh is shifted to leave out the zone's centre, so states at a band's very edge aren't sampled; a negative barrier means that the Fermi level lies in the band, and its size is rough", "VASP supplied the band edges' small steps from the k-mesh to the true extrema, and the spin–orbit shift"], "caution": "Some of these results are doubtful; see the notes after them.", "electron_barrier_eV": 0.87, "hole_barrier_eV": 1.13, "hse06_band_gap_eV": 1.99, "interface_energy_J_per_m2": 1.16, "interface_energy_with_no_reservoir_J_per_m2": 1.45, "values_are": "means over the cells", "cells_without_a_result": 0, "barrier_standard_error_eV": 0.07, "barrier_standard_error_is": "from the 0.14 eV by which such a contact's cells usually scatter", "chemical_potentials_against_the_elements_eV": {"Al": -0.63, "As": -0.63, "Nb": -0.41, "Zn": -0.14}, "cells": [{"contact_face": "(100)", "contact_strains_percent": [2.9, 2.9], "area_angstrom2": 64.4, "formula": "Al36As36Nb16Zn44", "electron_barrier_eV": 0.94, "hole_barrier_eV": 1.05, "interface_energy_J_per_m2": 0.92, "rough_electron_barriers_at_the_semiconductors_upper_and_lower_faces_from_the_field_in_its_middle_eV": [1.03, 0.85], "k_mesh": [4, 4, 1], "largest_force_eV_per_angstrom": 0.033, "relaxation_settled": true, "thickest_mixed_layer_angstrom": 0.0, "contact_atoms": 60, "contact_atoms_over_3.6_angstrom_from_the_semiconductors": 40, "structure_from_the_learned_potential": {"lattice_angstrom": [[8.028, 0.0, 0.0], [0.0, 8.028, 0.0], [3.994, -1.998, 39.701]], "species": ["Zn", "Zn", "Zn", "Zn", "Nb", "Nb", "Nb", "Nb", "Zn", "Zn", "Zn", "Zn", "Al", "Al", "Al", "Al", "As", "As", "As", "As", "Al", "Al", "Al", "Al", "As", "As", "As", "As", "Al", "Al", "Al", "Al", "As", "As", "As", "As", "Al", "Al", "Al", "Al", "As", "As", "As", "As", "Al", "Al", "Al", "Al", "As", "As", "As", "As", "Al", "Al", "Al", "Al", "As", "As", "As", "As", "Al", "Al", "Al", "Al", "As", "As", "As", "As", "Al", "Al", "Al", "Al", "As", "As", "As", "As", "Al", "Al", "Al", "Al", "As", "As", "As", "As", "Nb", "Nb", "Nb", "Nb", "Zn", "Zn", "Zn", "Zn", "Zn", "Zn", "Zn", "Zn", "Zn", "Zn", "Zn", "Zn", "Zn", "Zn", "Zn", "Zn", "Nb", "Nb", "Nb", "Nb", "Zn", "Zn", "Zn", "Zn", "Zn", "Zn", "Zn", "Zn", "Zn", "Zn", "Zn", "Zn", "Nb", "Nb", "Nb", "Nb", "Zn", "Zn", "Zn", "Zn", "Zn", "Zn", "Zn", "Zn"], "cartesian_positions_angstrom": [[8.035, 6.015, -15.181], [4.021, 2.001, -15.181], [8.035, 2.001, -15.181], [4.021, 6.015, -15.181], [6.026, 4.006, -15.151], [6.026, 8.02, -15.151], [2.013, 4.006, -15.151], [2.013, 8.02, -15.151], [6.026, 1.995, -13.338], [2.013, 6.009, -13.338], [6.027, 6.009, -13.338], [2.013, 1.996, -13.338], [8.032, 4.006, -13.1], [8.032, 8.02, -13.1], [4.019, 4.006, -13.1], [4.018, 8.02, -13.1], [4.013, 2.002, -11.406], [8.026, 2.002, -11.406], [8.026, 6.016, -11.406], [4.013, 6.016, -11.406], [2.005, 2.005, -9.946], [6.018, 2.006, -9.945], [2.004, 6.019, -9.945], [6.018, 6.019, -9.945], [2.006, 8.027, -8.531], [2.006, 4.012, -8.531], [6.02, 4.013, -8.53], [6.02, 8.027, -8.53], [4.012, 4.014, -7.101], [8.026, 4.014, -7.101], [4.012, 0.0, -7.101], [8.026, 0.0, -7.101], [4.014, 6.02, -5.686], [4.014, 2.006, -5.686], [8.028, 6.02, -5.686], [8.028, 2.006, -5.686], [6.021, 2.007, -4.257], [6.021, 6.021, -4.257], [2.007, 2.007, -4.257], [2.007, 6.021, -4.257], [6.021, 4.014, -2.838], [6.021, 0.0, -2.838], [2.007, 4.014, -2.838], [2.007, 0.0, -2.838], [0.0, 0.0, -1.419], [0.0, 4.014, -1.419], [4.014, 0.0, -1.419], [4.014, 4.014, -1.419], [0.0, 2.007, 0.0], [0.0, 6.021, 0.0], [4.014, 2.007, 0.0], [4.014, 6.021, 0.0], [2.007, 6.021, 1.419], [2.007, 2.007, 1.419], [6.021, 6.021, 1.419], [6.021, 2.007, 1.419], [2.007, 0.0, 2.838], [2.007, 4.014, 2.838], [6.021, 0.0, 2.838], [6.021, 4.014, 2.838], [4.014, 4.014, 4.257], [4.014, 0.0, 4.257], [8.028, 4.014, 4.257], [8.028, 0.0, 4.257], [4.014, 6.02, 5.684], [4.014, 2.007, 5.684], [8.028, 6.02, 5.683], [8.028, 2.007, 5.684], [6.021, 2.007, 7.104], [2.007, 2.007, 7.105], [6.021, 6.021, 7.105], [2.007, 6.021, 7.105], [6.024, 4.013, 8.528], [6.024, 8.027, 8.528], [2.01, 4.014, 8.528], [2.01, 8.027, 8.528], [0.003, 4.017, 9.942], [0.003, 0.003, 9.942], [4.017, 0.003, 9.942], [4.017, 4.017, 9.942], [4.0, 6.023, 11.418], [8.014, 2.009, 11.418], [4.0, 2.009, 11.418], [8.014, 6.023, 11.418], [6.01, 6.02, 13.229], [1.996, 2.006, 13.229], [1.996, 6.02, 13.229], [6.01, 2.006, 13.229], [8.017, 4.014, 13.342], [8.017, 0.0, 13.342], [4.003, 0.0, 13.343], [4.004, 4.014, 13.343], [6.013, 4.014, 15.103], [1.998, 4.014, 15.103], [1.998, -0.0, 15.103], [6.013, -0.0, 15.104], [8.016, 6.021, 15.176], [8.016, 2.008, 15.176], [4.002, 2.008, 15.176], [4.002, 6.021, 15.176], [4.002, 4.014, 17.017], [4.002, 0.0, 17.017], [8.015, 4.014, 17.018], [8.015, 0.0, 17.018], [1.993, 2.007, 17.016], [1.993, 6.021, 17.016], [6.007, 2.007, 17.016], [6.007, 6.021, 17.016], [1.997, 4.014, 18.892], [1.997, -0.0, 18.892], [6.011, 4.014, 18.892], [6.011, -0.0, 18.892], [4.001, 2.008, 18.895], [4.001, 6.021, 18.895], [8.015, 2.008, 18.895], [8.015, 6.021, 18.895], [4.001, 4.015, 20.774], [4.001, 0.001, 20.774], [8.015, 4.015, 20.774], [8.015, 0.001, 20.774], [1.993, 2.008, 20.766], [1.993, 6.022, 20.766], [6.007, 2.008, 20.766], [6.007, 6.022, 20.766], [1.997, 4.014, 22.646], [1.998, 0.0, 22.646], [6.011, 4.014, 22.646], [6.011, 0.0, 22.646], [4.002, 2.008, 22.658], [4.002, 6.022, 22.658], [8.016, 2.008, 22.658], [8.016, 6.022, 22.658]]}, "structure_relaxed_in_r2scan": {"lattice_angstrom": [[8.028, 0.0, 0.0], [0.0, 8.028, 0.0], [4.0, -1.999, 39.773]], "species": ["Zn", "Zn", "Zn", "Zn", "Nb", "Nb", "Nb", "Nb", "Zn", "Zn", "Zn", "Zn", "Al", "Al", "Al", "Al", "As", "As", "As", "As", "Al", "Al", "Al", "Al", "As", "As", "As", "As", "Al", "Al", "Al", "Al", "As", "As", "As", "As", "Al", "Al", "Al", "Al", "As", "As", "As", "As", "Al", "Al", "Al", "Al", "As", "As", "As", "As", "Al", "Al", "Al", "Al", "As", "As", "As", "As", "Al", "Al", "Al", "Al", "As", "As", "As", "As", "Al", "Al", "Al", "Al", "As", "As", "As", "As", "Al", "Al", "Al", "Al", "As", "As", "As", "As", "Nb", "Nb", "Nb", "Nb", "Zn", "Zn", "Zn", "Zn", "Zn", "Zn", "Zn", "Zn", "Zn", "Zn", "Zn", "Zn", "Zn", "Zn", "Zn", "Zn", "Nb", "Nb", "Nb", "Nb", "Zn", "Zn", "Zn", "Zn", "Zn", "Zn", "Zn", "Zn", "Zn", "Zn", "Zn", "Zn", "Nb", "Nb", "Nb", "Nb", "Zn", "Zn", "Zn", "Zn", "Zn", "Zn", "Zn", "Zn"], "cartesian_positions_angstrom": [[8.031, 6.014, -15.223], [4.017, 2.0, -15.223], [8.031, 2.0, -15.223], [4.017, 6.014, -15.223], [6.024, 4.007, -15.161], [6.024, 8.021, -15.161], [2.01, 4.007, -15.161], [2.01, 8.021, -15.161], [6.024, 2.0, -13.365], [2.01, 6.014, -13.365], [6.024, 6.014, -13.365], [2.01, 2.0, -13.365], [8.03, 4.007, -13.111], [8.03, 8.021, -13.111], [4.016, 4.007, -13.111], [4.017, 8.021, -13.111], [4.016, 2.002, -11.405], [8.029, 2.002, -11.405], [8.029, 6.015, -11.405], [4.016, 6.015, -11.405], [2.008, 2.004, -9.943], [6.022, 2.004, -9.943], [2.008, 6.018, -9.944], [6.022, 6.018, -9.944], [2.007, 8.025, -8.523], [2.007, 4.011, -8.523], [6.021, 4.011, -8.523], [6.021, 8.025, -8.523], [4.014, 4.012, -7.099], [8.028, 4.012, -7.099], [4.014, -0.002, -7.099], [8.028, -0.002, -7.099], [4.014, 6.019, -5.678], [4.014, 2.006, -5.678], [8.028, 6.019, -5.678], [8.028, 2.006, -5.678], [6.021, 2.007, -4.257], [6.021, 6.021, -4.257], [2.007, 2.007, -4.257], [2.007, 6.021, -4.257], [6.021, 4.014, -2.838], [6.021, 0.0, -2.838], [2.007, 4.014, -2.838], [2.007, 0.0, -2.838], [0.0, 0.0, -1.419], [0.0, 4.014, -1.419], [4.014, 0.0, -1.419], [4.014, 4.014, -1.419], [0.0, 2.007, 0.0], [0.0, 6.021, 0.0], [4.014, 2.007, 0.0], [4.014, 6.021, 0.0], [2.007, 6.021, 1.419], [2.007, 2.007, 1.419], [6.021, 6.021, 1.419], [6.021, 2.007, 1.419], [2.007, 0.0, 2.838], [2.007, 4.014, 2.838], [6.021, 0.0, 2.838], [6.021, 4.014, 2.838], [4.014, 4.014, 4.257], [4.014, 0.0, 4.257], [8.028, 4.014, 4.257], [8.028, 0.0, 4.257], [4.013, 6.021, 5.675], [4.013, 2.007, 5.675], [8.027, 6.021, 5.675], [8.027, 2.007, 5.675], [6.02, 2.008, 7.097], [2.006, 2.008, 7.096], [6.02, 6.022, 7.097], [2.006, 6.022, 7.097], [6.019, 4.015, 8.511], [6.019, 8.029, 8.511], [2.006, 4.015, 8.511], [2.006, 8.029, 8.511], [-0.001, 4.016, 9.926], [-0.001, 0.002, 9.926], [4.013, 0.002, 9.927], [4.012, 4.016, 9.926], [4.007, 6.023, 11.385], [8.021, 2.01, 11.385], [4.007, 2.01, 11.385], [8.021, 6.023, 11.385], [6.012, 6.021, 13.185], [1.998, 2.007, 13.185], [1.998, 6.021, 13.185], [6.012, 2.007, 13.185], [8.018, 4.014, 13.372], [8.018, 0.0, 13.372], [4.004, 0.0, 13.372], [4.004, 4.014, 13.372], [6.011, 4.014, 15.119], [1.997, 4.014, 15.12], [1.997, 0.0, 15.12], [6.011, 0.0, 15.12], [8.018, 6.021, 15.165], [8.018, 2.007, 15.165], [4.004, 2.007, 15.165], [4.004, 6.021, 15.165], [4.004, 4.014, 17.034], [4.004, 0.001, 17.034], [8.017, 4.014, 17.034], [8.017, 0.001, 17.034], [1.996, 2.008, 17.018], [1.996, 6.021, 17.018], [6.01, 2.008, 17.018], [6.01, 6.021, 17.018], [1.997, 4.015, 18.908], [1.997, 0.001, 18.908], [6.011, 4.015, 18.908], [6.011, 0.001, 18.908], [4.003, 2.008, 18.915], [4.003, 6.022, 18.915], [8.017, 2.008, 18.915], [8.017, 6.022, 18.915], [4.003, 4.015, 20.809], [4.003, 0.001, 20.809], [8.017, 4.015, 20.809], [8.017, 0.001, 20.809], [1.996, 2.008, 20.797], [1.996, 6.022, 20.797], [6.01, 2.008, 20.797], [6.01, 6.022, 20.797], [1.996, 4.015, 22.693], [1.996, 0.001, 22.693], [6.01, 4.015, 22.693], [6.01, 0.001, 22.693], [4.003, 2.008, 22.703], [4.003, 6.022, 22.703], [8.017, 2.008, 22.703], [8.017, 6.022, 22.703]]}}, {"contact_face": "(110)", "contact_strains_percent": [2.9, -3.0], "area_angstrom2": 64.4, "formula": "Al32As36Nb14Zn42", "electron_barrier_eV": 0.67, "hole_barrier_eV": 1.32, "interface_energy_J_per_m2": 1.24, "rough_electron_barriers_at_the_semiconductors_upper_and_lower_faces_from_the_field_in_its_middle_eV": [0.59, 0.75], "k_mesh": [6, 2, 1], "largest_force_eV_per_angstrom": 0.053, "relaxation_settled": true, "thickest_mixed_layer_angstrom": 0.0, "contact_atoms": 56, "contact_atoms_over_3.6_angstrom_from_the_semiconductors": 37, "structure_from_the_learned_potential": {"lattice_angstrom": [[4.014, 4.014, 0.0], [-8.028, 8.028, 0.0], [0.941, 3.048, 37.524]], "species": ["Zn", "Nb", "Zn", "Nb", "Nb", "Zn", "Zn", "Zn", "Zn", "Zn", "Zn", "Zn", "Zn", "Nb", "Zn", "Nb", "Zn", "Zn", "As", "As", "As", "As", "Al", "Al", "Al", "Al", "As", "As", "As", "As", "Al", "Al", "Al", "Al", "As", "As", "As", "As", "Al", "Al", "Al", "Al", "As", "As", "As", "As", "Al", "Al", "Al", "Al", "As", "As", "As", "As", "Al", "Al", "Al", "Al", "As", "As", "As", "As", "Al", "Al", "Al", "Al", "As", "As", "As", "As", "Al", "Al", "Al", "Al", "As", "As", "As", "As", "Al", "Al", "Al", "Al", "As", "As", "As", "As", "Zn", "Zn", "Nb", "Zn", "Nb", "Nb", "Zn", "Zn", "Zn", "Zn", "Zn", "Zn", "Zn", "Zn", "Zn", "Nb", "Nb", "Nb", "Zn", "Zn", "Zn", "Zn", "Zn", "Zn", "Zn", "Zn", "Zn", "Zn", "Zn", "Nb", "Nb", "Nb", "Zn", "Zn", "Zn", "Zn", "Zn", "Zn"], "cartesian_positions_angstrom": [[-3.636, 7.639, -16.021], [-2.954, 2.969, -15.963], [1.714, 2.31, -15.971], [-5.605, 5.62, -15.956], [-0.283, 0.335, -15.936], [-0.917, 4.979, -15.908], [-3.956, 10.012, -14.779], [-1.426, 7.217, -14.592], [-3.164, 5.327, -14.579], [-6.043, 7.878, -14.568], [-0.646, 2.7, -14.524], [1.431, 4.593, -14.511], [0.791, 6.953, -13.374], [-3.783, 7.805, -13.251], [-1.486, 9.453, -13.237], [1.852, 2.094, -13.193], [3.733, 4.146, -13.104], [0.273, 4.119, -12.356], [-4.042, 9.927, -11.598], [-4.061, 6.201, -11.332], [0.001, 1.887, -11.323], [0.014, 6.188, -11.247], [-2.092, 10.049, -9.988], [-5.955, 9.977, -9.96], [-2.029, 6.041, -9.933], [1.995, 6.014, -9.873], [2.035, 3.965, -8.54], [-2.049, 8.054, -8.54], [-6.035, 8.002, -8.529], [-1.974, 4.035, -8.513], [-0.007, 8.04, -7.118], [-4.029, 8.02, -7.091], [0.001, -0.003, -7.086], [0.026, 4.014, -7.088], [-0.001, 2.005, -5.682], [0.005, 6.032, -5.696], [-4.015, 6.016, -5.683], [-4.017, 10.029, -5.681], [-2.007, 10.034, -4.257], [2.007, 2.007, -4.257], [-2.007, 2.007, -4.257], [-2.007, 6.021, -4.257], [-6.021, 8.028, -2.838], [2.007, 4.014, -2.838], [-2.007, 4.014, -2.838], [-2.007, 8.028, -2.838], [0.0, 8.028, -1.419], [-4.014, 8.028, -1.419], [0.0, 0.0, -1.419], [0.0, 4.014, -1.419], [-4.014, 6.021, 0.0], [-4.014, 10.034, 0.0], [0.0, 2.007, 0.0], [0.0, 6.021, 0.0], [-2.007, 2.007, 1.419], [-2.007, 6.021, 1.419], [-2.007, 10.034, 1.419], [2.007, 2.007, 1.419], [-2.007, 4.014, 2.838], [-2.007, 8.028, 2.838], [-6.021, 8.028, 2.838], [2.007, 4.014, 2.838], [0.0, 0.0, 4.257], [0.0, 4.014, 4.257], [-4.014, 4.014, 4.257], [-4.014, 8.028, 4.257], [-0.023, 2.026, 5.683], [-0.017, 6.023, 5.702], [-3.995, 6.017, 5.702], [-3.99, 10.014, 5.682], [-6.02, 10.032, 7.033], [-1.986, 9.957, 7.103], [-2.027, 2.088, 7.103], [-2.006, 6.02, 7.149], [2.055, 4.039, 8.425], [-6.066, 8.0, 8.431], [-1.915, 7.989, 8.643], [-2.097, 4.053, 8.649], [0.075, 4.036, 9.798], [-4.082, 8.007, 9.8], [4.012, 4.013, 9.885], [-0.006, 8.03, 10.346], [0.088, 2.037, 11.256], [-4.098, 10.004, 11.254], [-4.364, 6.42, 11.737], [0.353, 5.619, 11.739], [-1.624, 3.849, 11.952], [-2.398, 8.18, 11.965], [0.0, 8.027, 13.071], [-2.0, 6.014, 13.256], [2.576, 5.421, 13.266], [-6.586, 6.62, 13.262], [-4.835, 8.797, 13.313], [0.829, 3.244, 13.312], [-1.679, 3.699, 14.625], [-2.329, 8.339, 14.629], [3.072, 3.088, 14.634], [-7.083, 8.951, 14.634], [-4.313, 6.319, 14.72], [0.304, 5.724, 14.724], [-4.011, 4.011, 15.999], [0.67, 3.338, 15.987], [-4.685, 8.705, 15.989], [-2.007, 6.017, 16.044], [-1.354, 1.357, 16.057], [-2.654, 10.679, 16.052], [-2.34, 8.365, 17.402], [-5.025, 11.038, 17.392], [0.33, 5.67, 17.434], [-4.338, 6.369, 17.435], [-7.022, 9.033, 17.388], [-1.665, 3.673, 17.409], [-4.684, 8.697, 18.782], [0.668, 3.345, 18.79], [-1.998, 6.015, 18.802], [-2.687, 10.706, 18.784], [2.676, 5.347, 18.801], [0.007, 8.025, 18.778], [-4.347, 6.34, 20.179], [-7.002, 9.062, 20.124], [-1.684, 3.673, 20.202], [-2.324, 8.355, 20.172], [-5.029, 11.032, 20.184], [0.338, 5.708, 20.197]]}, "structure_relaxed_in_r2scan": {"lattice_angstrom": [[4.014, 4.014, 0.0], [-8.028, 8.028, 0.0], [0.969, 3.064, 37.46]], "species": ["Zn", "Nb", "Zn", "Nb", "Nb", "Zn", "Zn", "Zn", "Zn", "Zn", "Zn", "Zn", "Zn", "Nb", "Zn", "Nb", "Zn", "Zn", "As", "As", "As", "As", "Al", "Al", "Al", "Al", "As", "As", "As", "As", "Al", "Al", "Al", "Al", "As", "As", "As", "As", "Al", "Al", "Al", "Al", "As", "As", "As", "As", "Al", "Al", "Al", "Al", "As", "As", "As", "As", "Al", "Al", "Al", "Al", "As", "As", "As", "As", "Al", "Al", "Al", "Al", "As", "As", "As", "As", "Al", "Al", "Al", "Al", "As", "As", "As", "As", "Al", "Al", "Al", "Al", "As", "As", "As", "As", "Zn", "Zn", "Nb", "Zn", "Nb", "Nb", "Zn", "Zn", "Zn", "Zn", "Zn", "Zn", "Zn", "Zn", "Zn", "Nb", "Nb", "Nb", "Zn", "Zn", "Zn", "Zn", "Zn", "Zn", "Zn", "Zn", "Zn", "Zn", "Zn", "Nb", "Nb", "Nb", "Zn", "Zn", "Zn", "Zn", "Zn", "Zn"], "cartesian_positions_angstrom": [[-3.661, 7.637, -15.97], [-2.967, 2.973, -15.932], [1.702, 2.28, -15.94], [-5.635, 5.621, -15.982], [-0.284, 0.3, -15.916], [-0.92, 4.974, -15.818], [-3.982, 9.955, -14.777], [-1.432, 7.235, -14.565], [-3.194, 5.33, -14.57], [-6.052, 7.856, -14.55], [-0.645, 2.671, -14.516], [1.427, 4.594, -14.499], [0.796, 6.933, -13.351], [-3.789, 7.78, -13.168], [-1.548, 9.46, -13.258], [1.835, 2.075, -13.188], [3.69, 4.156, -13.1], [0.403, 4.128, -12.268], [-3.994, 9.917, -11.617], [-4.093, 6.105, -11.308], [0.0, 1.871, -11.298], [-0.002, 6.2, -11.23], [-2.106, 10.068, -9.961], [-5.946, 9.985, -9.997], [-2.043, 6.047, -9.947], [1.984, 6.038, -9.879], [2.047, 3.976, -8.553], [-2.057, 8.056, -8.528], [-6.018, 8.031, -8.513], [-1.982, 4.048, -8.504], [-0.012, 8.043, -7.124], [-4.021, 8.028, -7.081], [0.003, 0.009, -7.096], [0.031, 4.018, -7.108], [0.0, 2.015, -5.678], [0.006, 6.032, -5.691], [-4.017, 6.018, -5.673], [-4.014, 10.043, -5.672], [-2.007, 10.034, -4.257], [2.007, 2.007, -4.257], [-2.007, 2.007, -4.257], [-2.007, 6.021, -4.257], [-6.021, 8.028, -2.838], [2.007, 4.014, -2.838], [-2.007, 4.014, -2.838], [-2.007, 8.028, -2.838], [0.0, 8.028, -1.419], [-4.014, 8.028, -1.419], [0.0, 0.0, -1.419], [0.0, 4.014, -1.419], [-4.014, 6.021, 0.0], [-4.014, 10.034, 0.0], [0.0, 2.007, 0.0], [0.0, 6.021, 0.0], [-2.007, 2.007, 1.419], [-2.007, 6.021, 1.419], [-2.007, 10.034, 1.419], [2.007, 2.007, 1.419], [-2.007, 4.014, 2.838], [-2.007, 8.028, 2.838], [-6.021, 8.028, 2.838], [2.007, 4.014, 2.838], [0.0, 0.0, 4.257], [0.0, 4.014, 4.257], [-4.014, 4.014, 4.257], [-4.014, 8.028, 4.257], [-0.012, 2.023, 5.675], [-0.005, 6.02, 5.688], [-4.005, 6.021, 5.688], [-3.999, 10.018, 5.675], [-6.019, 10.034, 7.061], [-1.998, 9.963, 7.106], [-2.012, 2.078, 7.107], [-2.004, 6.02, 7.125], [2.063, 4.044, 8.445], [-6.07, 7.997, 8.444], [-1.914, 7.981, 8.61], [-2.091, 4.06, 8.611], [0.065, 4.101, 9.807], [-4.07, 7.939, 9.805], [4.018, 4.013, 9.936], [0.004, 8.028, 10.322], [0.121, 2.087, 11.245], [-4.128, 9.951, 11.242], [-4.355, 6.397, 11.752], [0.353, 5.644, 11.752], [-1.617, 3.841, 11.93], [-2.386, 8.195, 11.928], [0.006, 8.028, 13.028], [-1.998, 6.018, 13.252], [2.584, 5.384, 13.222], [-6.589, 6.655, 13.218], [-4.873, 8.804, 13.309], [0.865, 3.236, 13.313], [-1.674, 3.69, 14.597], [-2.333, 8.345, 14.591], [3.076, 3.078, 14.637], [-7.086, 8.959, 14.637], [-4.342, 6.302, 14.717], [0.34, 5.736, 14.72], [-4.006, 4.013, 15.989], [0.657, 3.338, 15.982], [-4.668, 8.696, 15.975], [-1.999, 6.02, 15.998], [-1.354, 1.35, 16.02], [-2.65, 10.683, 16.014], [-2.322, 8.359, 17.367], [-5.022, 11.034, 17.37], [0.335, 5.676, 17.404], [-4.336, 6.36, 17.402], [-7.022, 9.026, 17.358], [-1.674, 3.681, 17.382], [-4.684, 8.697, 18.742], [0.676, 3.343, 18.763], [-1.997, 6.014, 18.771], [-2.674, 10.697, 18.755], [2.679, 5.357, 18.77], [0.006, 8.019, 18.771], [-4.342, 6.34, 20.154], [-7.014, 9.042, 20.086], [-1.667, 3.68, 20.177], [-2.332, 8.357, 20.125], [-5.016, 11.041, 20.14], [0.35, 5.694, 20.17]]}}, {"contact_face": "(100)", "contact_strains_percent": [2.9, 2.9], "area_angstrom2": 80.6, "formula": "Al40As45Nb15Zn58", "electron_barrier_eV": 0.95, "hole_barrier_eV": 1.05, "interface_energy_J_per_m2": 1.17, "rough_electron_barriers_at_the_semiconductors_upper_and_lower_faces_from_the_field_in_its_middle_eV": [0.84, 1.05], "k_mesh": [4, 4, 1], "largest_force_eV_per_angstrom": 0.108, "relaxation_settled": true, "thickest_mixed_layer_angstrom": 0.0, "contact_atoms": 73, "contact_atoms_over_3.6_angstrom_from_the_semiconductors": 48, "structure_from_the_learned_potential": {"lattice_angstrom": [[4.014, 8.028, 0.0], [-8.028, 4.014, 0.0], [-2.26, 3.112, 38.246]], "species": ["Nb", "Nb", "Zn", "Nb", "Zn", "Nb", "Zn", "Nb", "Zn", "Zn", "Zn", "Zn", "Zn", "Zn", "Zn", "Zn", "Zn", "Zn", "Zn", "Zn", "Zn", "As", "As", "As", "As", "As", "Al", "Al", "Al", "Al", "Al", "As", "As", "As", "As", "As", "Al", "Al", "Al", "Al", "Al", "As", "As", "As", "As", "As", "Al", "Al", "Al", "Al", "Al", "As", "As", "As", "As", "As", "Al", "Al", "Al", "Al", "Al", "As", "As", "As", "As", "As", "Al", "Al", "Al", "Al", "Al", "As", "As", "As", "As", "As", "Al", "Al", "Al", "Al", "Al", "As", "As", "As", "As", "As", "Al", "Al", "Al", "Al", "Al", "As", "As", "As", "As", "As", "Al", "Al", "Al", "Al", "Al", "As", "As", "As", "As", "As", "Zn", "Zn", "Zn", "Zn", "Zn", "Zn", "Zn", "Zn", "Zn", "Zn", "Zn", "Zn", "Zn", "Zn", "Nb", "Nb", "Zn", "Zn", "Zn", "Nb", "Nb", "Nb", "Zn", "Zn", "Zn", "Zn", "Zn", "Zn", "Zn", "Zn", "Zn", "Zn", "Zn", "Zn", "Zn", "Zn", "Zn", "Nb", "Nb", "Nb", "Nb", "Nb", "Zn", "Zn", "Zn", "Zn", "Zn", "Zn", "Zn", "Zn", "Zn", "Zn"], "cartesian_positions_angstrom": [[-1.014, 8.49, -15.356], [-1.755, 2.986, -15.351], [-4.529, 3.286, -15.328], [1.428, 5.276, -15.328], [-3.783, 8.951, -15.291], [-4.117, 6.108, -15.231], [1.829, 8.118, -15.262], [-7.342, 3.739, -15.243], [1.072, 2.532, -15.208], [-1.34, 5.698, -15.181], [-0.7, 1.462, -13.55], [2.916, 6.435, -13.496], [0.632, 9.648, -13.501], [-5.659, 4.827, -13.461], [-2.014, 10.103, -13.422], [0.171, 7.033, -13.421], [-2.501, 7.5, -13.382], [-5.375, 7.849, -13.388], [-2.935, 4.225, -13.249], [-0.149, 4.063, -13.152], [-7.541, 3.846, -12.169], [-4.028, 6.096, -11.82], [-0.031, 5.838, -11.36], [-3.96, 2.404, -11.318], [-4.044, 9.695, -11.275], [0.006, 2.095, -11.256], [-2.033, 6.012, -10.022], [-5.946, 6.034, -10.003], [-1.954, 10.041, -9.967], [1.955, 5.961, -9.91], [-2.037, 2.039, -9.881], [-2.011, 8.01, -8.565], [-6.003, 4.033, -8.548], [1.99, 8.009, -8.537], [-2.032, 4.061, -8.498], [-6.001, 7.983, -8.495], [-0.005, 0.016, -7.124], [-0.007, 8.007, -7.108], [-0.007, 4.01, -7.097], [-3.996, 8.031, -7.094], [-4.024, 4.021, -7.082], [-0.005, 10.023, -5.69], [-4.012, 6.027, -5.674], [-4.008, 10.047, -5.694], [-0.007, 2.004, -5.686], [0.004, 6.014, -5.681], [2.007, 6.021, -4.257], [-2.007, 2.007, -4.257], [-2.007, 6.021, -4.257], [-2.007, 10.034, -4.257], [-6.021, 6.021, -4.257], [2.007, 8.028, -2.838], [-2.007, 4.014, -2.838], [-2.007, 8.028, -2.838], [-6.021, 4.014, -2.838], [2.007, 4.014, -2.838], [-4.014, 8.028, -1.419], [4.014, 8.028, -1.419], [0.0, 4.014, -1.419], [0.0, 8.028, -1.419], [-4.014, 4.014, -1.419], [-4.014, 10.034, 0.0], [0.0, 2.007, 0.0], [0.0, 6.021, 0.0], [-4.014, 2.007, 0.0], [-4.014, 6.021, 0.0], [-2.007, 6.021, 1.419], [-2.007, 10.034, 1.419], [-6.021, 6.021, 1.419], [2.007, 6.021, 1.419], [-2.007, 2.007, 1.419], [-2.007, 8.028, 2.838], [-6.021, 4.014, 2.838], [2.007, 4.014, 2.838], [2.007, 8.028, 2.838], [-2.007, 4.014, 2.838], [0.0, 4.014, 4.257], [0.0, 8.028, 4.257], [-4.014, 4.014, 4.257], [-4.014, 8.028, 4.257], [0.0, 0.0, 4.257], [0.008, 6.015, 5.691], [-4.019, 2.002, 5.686], [-4.014, 6.02, 5.678], [-4.008, 10.039, 5.686], [-0.007, 2.012, 5.691], [-2.007, 6.019, 7.091], [-6.02, 6.022, 7.092], [-2.021, 2.019, 7.105], [-2.006, 10.035, 7.106], [2.022, 6.009, 7.105], [2.008, 8.027, 8.508], [-2.042, 8.014, 8.519], [-5.985, 4.028, 8.522], [-5.991, 8.007, 8.548], [-2.035, 4.033, 8.547], [-0.013, 8.071, 9.891], [-4.0, 12.001, 9.894], [0.0, 4.014, 9.937], [-4.002, 7.946, 10.019], [-4.022, 4.095, 10.02], [-0.307, 6.078, 11.281], [0.303, 1.954, 11.284], [-3.91, 9.988, 11.348], [-4.12, 2.053, 11.347], [-4.013, 6.023, 11.821], [1.813, 5.431, 12.217], [-1.816, 2.609, 12.226], [-2.01, 10.042, 13.306], [-5.705, 4.785, 13.513], [-2.336, 7.267, 13.517], [-2.739, 4.533, 13.558], [-5.292, 7.52, 13.558], [-0.006, 4.021, 13.571], [0.282, 6.896, 13.627], [-0.289, 1.142, 13.632], [-4.639, 10.566, 13.68], [0.616, 9.513, 13.679], [-4.433, 3.221, 15.37], [-3.607, 8.828, 15.376], [1.642, 5.184, 15.367], [-1.655, 2.851, 15.369], [2.002, 8.032, 15.405], [1.186, 2.398, 15.447], [-1.197, 5.638, 15.446], [-4.021, 6.021, 15.452], [-7.148, 3.621, 15.486], [-0.89, 8.429, 15.485], [0.418, 6.811, 17.293], [-2.005, 10.04, 17.354], [-0.424, 1.232, 17.3], [-2.815, 4.417, 17.314], [-5.219, 7.632, 17.31], [-2.433, 7.211, 17.339], [3.196, 6.42, 17.305], [-3.204, 1.615, 17.309], [-5.602, 4.832, 17.341], [-0.007, 4.015, 17.279], [-1.204, 5.617, 19.188], [-3.616, 8.834, 19.187], [2.003, 8.034, 19.185], [-4.416, 3.212, 19.203], [1.192, 2.419, 19.191], [-0.782, 8.418, 19.191], [-7.251, 3.624, 19.189], [-1.607, 2.826, 19.193], [-4.021, 6.022, 19.21], [1.589, 5.217, 19.174], [0.416, 6.793, 21.087], [-2.007, 10.03, 21.045], [-0.424, 1.232, 21.069], [-2.801, 4.41, 21.087], [-5.232, 7.668, 21.062], [-2.397, 7.227, 21.042], [3.173, 6.397, 21.056], [-3.204, 1.621, 21.086], [-5.626, 4.809, 21.057], [0.008, 4.036, 21.098]]}, "structure_relaxed_in_r2scan": {"lattice_angstrom": [[4.014, 8.028, 0.0], [-8.028, 4.014, 0.0], [-2.245, 3.109, 38.271]], "species": ["Nb", "Nb", "Zn", "Nb", "Zn", "Nb", "Zn", "Nb", "Zn", "Zn", "Zn", "Zn", "Zn", "Zn", "Zn", "Zn", "Zn", "Zn", "Zn", "Zn", "Zn", "As", "As", "As", "As", "As", "Al", "Al", "Al", "Al", "Al", "As", "As", "As", "As", "As", "Al", "Al", "Al", "Al", "Al", "As", "As", "As", "As", "As", "Al", "Al", "Al", "Al", "Al", "As", "As", "As", "As", "As", "Al", "Al", "Al", "Al", "Al", "As", "As", "As", "As", "As", "Al", "Al", "Al", "Al", "Al", "As", "As", "As", "As", "As", "Al", "Al", "Al", "Al", "Al", "As", "As", "As", "As", "As", "Al", "Al", "Al", "Al", "Al", "As", "As", "As", "As", "As", "Al", "Al", "Al", "Al", "Al", "As", "As", "As", "As", "As", "Zn", "Zn", "Zn", "Zn", "Zn", "Zn", "Zn", "Zn", "Zn", "Zn", "Zn", "Zn", "Zn", "Zn", "Nb", "Nb", "Zn", "Zn", "Zn", "Nb", "Nb", "Nb", "Zn", "Zn", "Zn", "Zn", "Zn", "Zn", "Zn", "Zn", "Zn", "Zn", "Zn", "Zn", "Zn", "Zn", "Zn", "Nb", "Nb", "Nb", "Nb", "Nb", "Zn", "Zn", "Zn", "Zn", "Zn", "Zn", "Zn", "Zn", "Zn", "Zn"], "cartesian_positions_angstrom": [[-1.023, 8.497, -15.353], [-1.78, 2.999, -15.326], [-4.543, 3.293, -15.337], [1.429, 5.28, -15.311], [-3.79, 8.941, -15.321], [-4.125, 6.104, -15.187], [1.832, 8.12, -15.288], [-7.339, 3.735, -15.224], [1.064, 2.531, -15.209], [-1.357, 5.704, -15.217], [-0.702, 1.459, -13.54], [2.929, 6.438, -13.486], [0.631, 9.639, -13.505], [-5.667, 4.81, -13.428], [-2.033, 10.1, -13.398], [0.163, 7.053, -13.394], [-2.481, 7.522, -13.347], [-5.409, 7.881, -13.345], [-2.94, 4.179, -13.164], [-0.159, 4.036, -13.118], [-7.565, 3.854, -12.131], [-4.036, 6.109, -11.844], [-0.01, 5.843, -11.354], [-3.944, 2.339, -11.307], [-4.029, 9.681, -11.274], [-0.002, 2.101, -11.24], [-2.002, 6.015, -10.022], [-5.959, 6.034, -10.011], [-1.951, 10.055, -9.956], [1.971, 5.963, -9.914], [-2.024, 2.046, -9.872], [-2.017, 8.014, -8.563], [-5.986, 4.043, -8.542], [1.995, 8.009, -8.535], [-2.034, 4.069, -8.49], [-5.996, 7.984, -8.496], [0.004, 0.018, -7.13], [-0.007, 8.002, -7.116], [-0.003, 4.012, -7.1], [-3.995, 8.032, -7.093], [-4.02, 4.02, -7.072], [-0.006, 10.018, -5.684], [-4.012, 6.03, -5.663], [-4.005, 10.051, -5.69], [-0.009, 2.005, -5.68], [0.007, 6.015, -5.674], [2.007, 6.021, -4.257], [-2.007, 2.007, -4.257], [-2.007, 6.021, -4.257], [-2.007, 10.034, -4.257], [-6.021, 6.021, -4.257], [2.007, 8.028, -2.838], [-2.007, 4.014, -2.838], [-2.007, 8.028, -2.838], [-6.021, 4.014, -2.838], [2.007, 4.014, -2.838], [-4.014, 8.028, -1.419], [4.014, 8.028, -1.419], [0.0, 4.014, -1.419], [0.0, 8.028, -1.419], [-4.014, 4.014, -1.419], [-4.014, 10.034, 0.0], [0.0, 2.007, 0.0], [0.0, 6.021, 0.0], [-4.014, 2.007, 0.0], [-4.014, 6.021, 0.0], [-2.007, 6.021, 1.419], [-2.007, 10.034, 1.419], [-6.021, 6.021, 1.419], [2.007, 6.021, 1.419], [-2.007, 2.007, 1.419], [-2.007, 8.028, 2.838], [-6.021, 4.014, 2.838], [2.007, 4.014, 2.838], [2.007, 8.028, 2.838], [-2.007, 4.014, 2.838], [0.0, 4.014, 4.257], [0.0, 8.028, 4.257], [-4.014, 4.014, 4.257], [-4.014, 8.028, 4.257], [0.0, 0.0, 4.257], [0.014, 6.014, 5.691], [-4.022, 1.999, 5.683], [-4.013, 6.021, 5.667], [-4.005, 10.043, 5.683], [-0.013, 2.014, 5.691], [-2.01, 6.021, 7.086], [-6.016, 6.023, 7.086], [-2.029, 2.021, 7.114], [-2.007, 10.036, 7.114], [2.03, 6.008, 7.115], [2.008, 8.029, 8.516], [-2.055, 8.007, 8.52], [-5.972, 4.037, 8.52], [-5.988, 7.997, 8.55], [-2.036, 4.047, 8.549], [-0.022, 8.049, 9.891], [-3.99, 12.024, 9.892], [0.002, 4.016, 9.933], [-4.008, 7.984, 10.044], [-4.016, 4.061, 10.041], [-0.334, 6.064, 11.277], [0.33, 1.968, 11.28], [-3.889, 10.024, 11.331], [-4.142, 2.025, 11.328], [-4.014, 6.023, 11.911], [1.827, 5.485, 12.162], [-1.832, 2.547, 12.163], [-2.01, 10.036, 13.295], [-5.762, 4.739, 13.461], [-2.274, 7.31, 13.456], [-2.683, 4.501, 13.521], [-5.349, 7.544, 13.517], [-0.003, 4.015, 13.534], [0.298, 6.882, 13.619], [-0.304, 1.151, 13.62], [-4.635, 10.559, 13.673], [0.614, 9.518, 13.672], [-4.434, 3.214, 15.369], [-3.602, 8.832, 15.362], [1.645, 5.181, 15.329], [-1.651, 2.848, 15.334], [2.003, 8.031, 15.415], [1.192, 2.398, 15.443], [-1.2, 5.636, 15.436], [-4.02, 6.022, 15.331], [-7.148, 3.633, 15.475], [-0.89, 8.417, 15.463], [0.42, 6.806, 17.288], [-2.005, 10.035, 17.336], [-0.429, 1.236, 17.296], [-2.833, 4.426, 17.296], [-5.203, 7.624, 17.288], [-2.446, 7.202, 17.312], [3.201, 6.417, 17.294], [-3.211, 1.612, 17.301], [-5.583, 4.845, 17.313], [-0.007, 4.017, 17.267], [-1.206, 5.624, 19.191], [-3.611, 8.833, 19.193], [2.002, 8.034, 19.187], [-4.42, 3.212, 19.2], [1.196, 2.411, 19.196], [-0.793, 8.415, 19.195], [-7.246, 3.622, 19.186], [-1.604, 2.834, 19.194], [-4.018, 6.028, 19.212], [1.592, 5.209, 19.175], [0.407, 6.784, 21.104], [-2.001, 10.029, 21.065], [-0.429, 1.228, 21.078], [-2.806, 4.414, 21.109], [-5.231, 7.668, 21.08], [-2.4, 7.22, 21.073], [3.175, 6.395, 21.073], [-3.206, 1.625, 21.095], [-5.62, 4.81, 21.073], [0.006, 4.046, 21.115]]}}, {"contact_face": "(111)", "contact_strains_percent": [2.9, -1.0], "area_angstrom2": 80.6, "formula": "Al40As44Nb19Zn54", "electron_barrier_eV": 0.91, "hole_barrier_eV": 1.09, "interface_energy_J_per_m2": 1.31, "k_mesh": [6, 2, 1], "largest_force_eV_per_angstrom": 0.069, "relaxation_settled": true, "thickest_mixed_layer_angstrom": 0.1, "contact_atoms": 73, "contact_atoms_over_3.6_angstrom_from_the_semiconductors": 48, "structure_from_the_learned_potential": {"lattice_angstrom": [[4.014, 4.014, 0.0], [-12.041, 8.028, 0.0], [3.872, -0.242, 37.628]], "species": ["Zn", "Zn", "Nb", "Zn", "Zn", "Zn", "Zn", "Zn", "Zn", "Zn", "Nb", "Nb", "Zn", "Zn", "Nb", "Zn", "Zn", "Zn", "Zn", "Zn", "Zn", "Nb", "Nb", "Zn", "As", "As", "Nb", "As", "As", "As", "Al", "Al", "Al", "Al", "Al", "As", "As", "As", "As", "As", "Al", "Al", "Al", "Al", "Al", "As", "As", "As", "As", "As", "Al", "Al", "Al", "Al", "Al", "As", "As", "As", "As", "As", "Al", "Al", "Al", "Al", "Al", "As", "As", "As", "As", "As", "Al", "Al", "Al", "Al", "Al", "As", "As", "As", "As", "As", "Al", "Al", "Al", "Al", "Al", "As", "As", "As", "As", "As", "Al", "Al", "Al", "Al", "Al", "As", "As", "As", "As", "As", "Al", "Al", "Al", "Al", "Al", "As", "As", "As", "As", "Zn", "Zn", "Zn", "Zn", "Zn", "Zn", "Nb", "Nb", "Zn", "Nb", "Zn", "Zn", "Nb", "Zn", "Nb", "Zn", "Nb", "Zn", "Zn", "Zn", "Zn", "Zn", "Zn", "Zn", "Zn", "Zn", "Zn", "Zn", "Zn", "Zn", "Nb", "Nb", "Nb", "Zn", "Zn", "Zn", "Zn", "Zn", "Zn", "Zn", "Zn", "Zn", "Nb", "Nb", "Nb", "Zn", "Zn", "Zn"], "cartesian_positions_angstrom": [[2.13, 2.405, -15.799], [1.384, 5.132, -15.735], [0.114, 0.443, -15.713], [-5.967, 4.413, -15.637], [-9.256, 7.774, -15.661], [-0.628, 3.08, -15.659], [-7.241, 9.833, -15.649], [-3.937, 6.414, -15.598], [-4.58, 9.161, -15.598], [-3.318, 3.742, -15.582], [-6.568, 7.143, -15.578], [-1.297, 5.745, -15.566], [2.492, 3.937, -13.769], [0.598, 1.994, -13.53], [-8.848, 9.42, -13.459], [-5.56, 5.885, -13.397], [-6.184, 8.736, -13.408], [-10.805, 7.419, -13.379], [-8.137, 6.839, -13.377], [-0.207, 4.506, -13.368], [-2.775, 5.114, -13.332], [-3.566, 7.953, -13.326], [-2.191, 2.434, -13.338], [-4.891, 3.317, -13.31], [-3.959, 6.22, -11.409], [-8.05, 5.584, -11.321], [1.801, 3.67, -11.296], [-7.913, 10.396, -11.25], [-0.466, 2.306, -11.226], [0.175, 5.934, -11.207], [-10.36, 8.809, -11.114], [-6.001, 5.939, -9.985], [-1.96, 6.018, -9.973], [-5.974, 9.91, -9.803], [-2.134, 2.076, -9.473], [-10.0, 8.052, -8.677], [1.984, 3.853, -8.58], [-1.97, 8.0, -8.518], [-6.031, 7.888, -8.498], [-2.012, 4.176, -8.359], [-12.026, 8.002, -7.221], [-8.063, 8.044, -7.13], [-4.006, 8.026, -7.107], [0.063, 4.002, -7.056], [-4.04, 4.049, -7.014], [0.001, 1.958, -5.704], [-8.043, 6.029, -5.704], [-8.018, 10.047, -5.71], [0.011, 6.025, -5.658], [-4.021, 6.058, -5.646], [-6.021, 10.034, -4.257], [-2.007, 6.021, -4.257], [-6.021, 6.021, -4.257], [-10.034, 10.034, -4.257], [-2.007, 2.007, -4.257], [-10.034, 8.028, -2.838], [-2.007, 8.028, -2.838], [-6.021, 8.028, -2.838], [2.007, 4.014, -2.838], [-2.007, 4.014, -2.838], [-4.014, 8.028, -1.419], [0.0, 4.014, -1.419], [-4.014, 4.014, -1.419], [-8.028, 8.028, -1.419], [4.014, 4.014, -1.419], [-8.028, 6.021, 0.0], [0.0, 6.021, 0.0], [-4.014, 6.021, 0.0], [-8.028, 10.034, 0.0], [0.0, 2.007, 0.0], [-2.007, 6.021, 1.419], [2.007, 2.007, 1.419], [-2.007, 2.007, 1.419], [-6.021, 6.021, 1.419], [-6.021, 10.034, 1.419], [-2.007, 8.028, 2.838], [2.007, 4.014, 2.838], [-2.007, 4.014, 2.838], [-6.021, 8.028, 2.838], [-10.034, 8.028, 2.838], [0.0, 4.014, 4.257], [-8.028, 8.028, 4.257], [4.014, 4.014, 4.257], [-4.014, 4.014, 4.257], [-4.014, 8.028, 4.257], [0.069, 6.001, 5.682], [-8.086, 10.056, 5.69], [0.005, 2.004, 5.739], [-3.98, 6.003, 5.654], [-8.076, 6.038, 5.659], [-6.028, 6.028, 6.975], [-1.944, 5.925, 7.036], [-6.085, 10.128, 7.067], [-1.99, 1.928, 7.2], [2.002, 2.089, 7.203], [-2.026, 7.996, 8.316], [-6.025, 8.051, 8.364], [-1.888, 3.969, 8.558], [-10.132, 8.085, 8.582], [1.998, 4.016, 8.825], [-4.035, 4.083, 9.665], [-4.008, 7.998, 9.724], [-8.016, 7.954, 9.759], [0.049, 0.298, 10.28], [-0.06, 3.757, 10.312], [-4.318, 6.015, 11.096], [-7.674, 5.938, 11.147], [-7.778, 9.932, 11.166], [-0.191, 6.218, 11.191], [0.041, 2.022, 12.38], [-2.456, 2.738, 12.895], [-9.499, 9.388, 12.996], [2.0, 3.958, 13.038], [-3.992, 8.053, 13.059], [-1.383, 7.402, 13.086], [-5.972, 6.056, 13.078], [-0.541, 4.68, 13.084], [-6.547, 8.712, 13.091], [-7.415, 11.426, 13.084], [-8.764, 6.866, 13.112], [-3.163, 5.309, 13.14], [-1.438, 1.611, 15.136], [-0.097, 6.292, 15.267], [-2.793, 6.978, 15.308], [-4.77, 4.934, 15.297], [-8.183, 8.285, 15.286], [-6.179, 10.27, 15.278], [-8.874, 10.932, 15.291], [-10.849, 8.978, 15.3], [-7.502, 5.622, 15.318], [-5.483, 7.617, 15.322], [-2.133, 4.267, 15.335], [0.556, 3.599, 15.346], [-7.702, 9.822, 17.497], [-6.342, 4.473, 17.535], [-1.019, 3.107, 17.509], [-7.025, 7.144, 17.514], [-1.654, 5.805, 17.532], [-0.372, 0.467, 17.481], [-5.012, 9.146, 17.523], [-3.682, 3.803, 17.558], [1.656, 2.452, 17.548], [-9.712, 7.803, 17.5], [-4.323, 6.477, 17.539], [1.026, 5.147, 17.494], [-8.548, 6.685, 19.703], [-3.192, 5.348, 19.79], [2.121, 4.0, 19.773], [-3.85, 8.008, 19.767], [-2.537, 2.638, 19.777], [-9.242, 9.341, 19.724], [-5.871, 6.005, 19.749], [-0.534, 4.656, 19.758], [-7.252, 11.352, 19.705], [-6.544, 8.674, 19.704], [-1.18, 7.34, 19.798], [0.097, 1.982, 19.769]]}, "structure_relaxed_in_r2scan": {"lattice_angstrom": [[4.014, 4.014, 0.0], [-12.041, 8.028, 0.0], [3.822, -0.19, 37.63]], "species": ["Zn", "Zn", "Nb", "Zn", "Zn", "Zn", "Zn", "Zn", "Zn", "Zn", "Nb", "Nb", "Zn", "Zn", "Nb", "Zn", "Zn", "Zn", "Zn", "Zn", "Zn", "Nb", "Nb", "Zn", "As", "As", "Nb", "As", "As", "As", "Al", "Al", "Al", "Al", "Al", "As", "As", "As", "As", "As", "Al", "Al", "Al", "Al", "Al", "As", "As", "As", "As", "As", "Al", "Al", "Al", "Al", "Al", "As", "As", "As", "As", "As", "Al", "Al", "Al", "Al", "Al", "As", "As", "As", "As", "As", "Al", "Al", "Al", "Al", "Al", "As", "As", "As", "As", "As", "Al", "Al", "Al", "Al", "Al", "As", "As", "As", "As", "As", "Al", "Al", "Al", "Al", "Al", "As", "As", "As", "As", "As", "Al", "Al", "Al", "Al", "Al", "As", "As", "As", "As", "Zn", "Zn", "Zn", "Zn", "Zn", "Zn", "Nb", "Nb", "Zn", "Nb", "Zn", "Zn", "Nb", "Zn", "Nb", "Zn", "Nb", "Zn", "Zn", "Zn", "Zn", "Zn", "Zn", "Zn", "Zn", "Zn", "Zn", "Zn", "Zn", "Zn", "Nb", "Nb", "Nb", "Zn", "Zn", "Zn", "Zn", "Zn", "Zn", "Zn", "Zn", "Zn", "Nb", "Nb", "Nb", "Zn", "Zn", "Zn"], "cartesian_positions_angstrom": [[2.135, 2.388, -15.777], [1.392, 5.117, -15.706], [0.129, 0.419, -15.688], [-5.971, 4.386, -15.63], [-9.246, 7.754, -15.63], [-0.614, 3.056, -15.658], [-7.257, 9.804, -15.671], [-3.932, 6.403, -15.568], [-4.563, 9.14, -15.576], [-3.285, 3.708, -15.566], [-6.56, 7.118, -15.609], [-1.294, 5.724, -15.586], [2.504, 3.93, -13.746], [0.606, 2.013, -13.533], [-8.831, 9.424, -13.446], [-5.541, 5.861, -13.439], [-6.182, 8.747, -13.466], [-10.772, 7.404, -13.331], [-8.107, 6.803, -13.384], [-0.182, 4.521, -13.398], [-2.775, 5.141, -13.366], [-3.554, 7.958, -13.241], [-2.148, 2.432, -13.287], [-4.855, 3.285, -13.347], [-3.967, 6.155, -11.396], [-8.071, 5.617, -11.286], [1.762, 3.727, -11.258], [-8.032, 10.406, -11.177], [-0.428, 2.197, -11.188], [0.175, 5.932, -11.2], [-10.28, 8.838, -11.079], [-6.014, 5.929, -9.978], [-1.95, 6.02, -9.971], [-6.025, 9.932, -9.811], [-2.146, 2.055, -9.432], [-10.01, 8.055, -8.656], [1.975, 3.846, -8.522], [-1.977, 7.994, -8.511], [-6.033, 7.899, -8.507], [-2.019, 4.18, -8.361], [-12.026, 8.014, -7.199], [-8.058, 8.044, -7.138], [-4.013, 8.031, -7.109], [0.044, 4.023, -7.047], [-4.047, 4.051, -7.019], [-0.0, 1.971, -5.692], [-8.041, 6.036, -5.698], [-8.016, 10.049, -5.704], [0.006, 6.036, -5.648], [-4.022, 6.06, -5.647], [-6.021, 10.034, -4.257], [-2.007, 6.021, -4.257], [-6.021, 6.021, -4.257], [-10.034, 10.034, -4.257], [-2.007, 2.007, -4.257], [-10.034, 8.028, -2.838], [-2.007, 8.028, -2.838], [-6.021, 8.028, -2.838], [2.007, 4.014, -2.838], [-2.007, 4.014, -2.838], [-4.014, 8.028, -1.419], [0.0, 4.014, -1.419], [-4.014, 4.014, -1.419], [-8.028, 8.028, -1.419], [4.014, 4.014, -1.419], [-8.028, 6.021, 0.0], [0.0, 6.021, 0.0], [-4.014, 6.021, 0.0], [-8.028, 10.034, 0.0], [0.0, 2.007, 0.0], [-2.007, 6.021, 1.419], [2.007, 2.007, 1.419], [-2.007, 2.007, 1.419], [-6.021, 6.021, 1.419], [-6.021, 10.034, 1.419], [-2.007, 8.028, 2.838], [2.007, 4.014, 2.838], [-2.007, 4.014, 2.838], [-6.021, 8.028, 2.838], [-10.034, 8.028, 2.838], [0.0, 4.014, 4.257], [-8.028, 8.028, 4.257], [4.014, 4.014, 4.257], [-4.014, 4.014, 4.257], [-4.014, 8.028, 4.257], [0.071, 6.007, 5.674], [-8.08, 10.05, 5.683], [0.01, 2.003, 5.726], [-3.98, 6.004, 5.653], [-8.075, 6.033, 5.655], [-6.03, 6.019, 6.981], [-1.943, 5.926, 7.036], [-6.08, 10.111, 7.072], [-1.987, 1.931, 7.191], [2.009, 2.081, 7.199], [-2.02, 7.992, 8.324], [-6.037, 8.035, 8.375], [-1.862, 3.971, 8.542], [-10.129, 8.07, 8.56], [2.003, 4.017, 8.794], [-4.007, 4.08, 9.649], [-4.015, 7.973, 9.729], [-8.034, 7.939, 9.769], [0.053, 0.24, 10.253], [-0.034, 3.807, 10.303], [-4.238, 5.995, 11.086], [-7.713, 5.916, 11.134], [-7.803, 9.929, 11.14], [-0.15, 6.221, 11.17], [0.071, 2.017, 12.37], [-2.438, 2.72, 12.939], [-9.472, 9.368, 13.002], [2.006, 3.966, 13.083], [-3.986, 8.045, 13.091], [-1.334, 7.41, 13.105], [-5.967, 6.061, 12.993], [-0.549, 4.69, 13.064], [-6.538, 8.733, 13.111], [-7.386, 11.416, 13.058], [-8.744, 6.83, 13.13], [-3.181, 5.307, 13.155], [-1.452, 1.579, 15.196], [-0.095, 6.283, 15.275], [-2.777, 6.97, 15.307], [-4.775, 4.95, 15.274], [-8.172, 8.278, 15.278], [-6.175, 10.281, 15.282], [-8.86, 10.921, 15.28], [-10.86, 8.957, 15.286], [-7.479, 5.618, 15.297], [-5.48, 7.594, 15.324], [-2.131, 4.256, 15.325], [0.509, 3.602, 15.337], [-7.705, 9.83, 17.504], [-6.352, 4.482, 17.532], [-1.028, 3.118, 17.522], [-7.036, 7.157, 17.519], [-1.666, 5.806, 17.539], [-0.378, 0.469, 17.49], [-5.016, 9.162, 17.521], [-3.686, 3.814, 17.547], [1.657, 2.464, 17.518], [-9.717, 7.813, 17.506], [-4.345, 6.481, 17.533], [0.992, 5.148, 17.524], [-8.578, 6.708, 19.714], [-3.225, 5.369, 19.781], [2.094, 4.006, 19.768], [-3.882, 8.032, 19.755], [-2.57, 2.661, 19.777], [-9.266, 9.368, 19.735], [-5.893, 6.02, 19.758], [-0.566, 4.671, 19.785], [-7.274, 11.383, 19.714], [-6.573, 8.697, 19.714], [-1.204, 7.361, 19.782], [0.082, 2.011, 19.754]]}}], "notes_on_the_results": {"notes": ["in cells 2, 3 and 4 the two interfaces together are rich in the semiconductor's anions, as the search could choose among a face's endings and add atoms; a real contact with fewer to draw on could have another barrier", "the search could add or remove atoms at the chemical potentials given, as if from a reservoir, and the interface energy includes what that gained; had the two crystals been their only source, with pure elements left over, the same cells would give 1.45 J/m², or less if those elements reacted in turn"]}, "run_times": ["structure search with the learned potential PET-MAD, 4 runs (124 to 158 atoms): 535 to 1,208 s each on 16 vCPUs (AMD EPYC, Intel Xeon).", "r²SCAN relaxation in our DFT code, 4 runs (124 to 158 atoms): 95 to 255 s each on 16 vCPUs (AMD EPYC, Intel Xeon).", "r²SCAN single point in our DFT code (132 atoms): 914 s on 16 vCPUs (Intel Xeon).", "r²SCAN single point in our DFT code, 2 runs (124 to 157 atoms): 145 to 286 s each on 16 vCPUs (AMD EPYC, Intel Xeon).", "r²SCAN single point in our DFT code (158 atoms): 173 s on 60 vCPUs (AMD EPYC)."]}